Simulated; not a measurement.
{"formula": "C12H2F8N2", "space_group": "P2_1/c", "property": "band gap", "method": {"name": "HSE06, without phonons or spin–orbit coupling, but for the values that name the coupling", "program": "dft", "known_error": ""}, "notes": ["Coordinates of k are in the reciprocal axes of the conventional cell."], "values": {"band_gap_eV": 2.81, "gap_type": "indirect", "valence_top_at": "zone-boundary point k = (0.5, 0, −0.5)", "conduction_bottom_at": "zone-boundary point k = (0.5, 0, 0)", "least_direct_gap_eV": 2.87, "least_direct_gap_at": "zone-boundary point k = (0.5, 0, 0)", "band_gap_with_spin_orbit_eV": 2.81}, "structure": {"cell": {"a": 6.059, "b": 9.566, "c": 10.425, "beta": 120.29}, "sites": [["C", "4e", 0.1001, 0.1656, 0.1892], ["C", "4e", 0.1148, 0.1947, 0.6612], ["C", "4e", 0.2215, 0.0645, 0.1526], ["C", "4e", 0.2576, 0.1586, 0.5967], ["C", "4e", 0.3589, 0.0991, 0.0813], ["C", "4e", 0.3789, 0.2422, 0.0573], ["H", "4e", 0.0199, 0.1158, 0.6901], ["N", "4e", 0.4591, 0.5141, 0.5436], ["F", "4e", 0.0304, 0.6264, 0.2443], ["F", "4e", 0.2015, 0.569, 0.6825], ["F", "4e", 0.2827, 0.024, 0.5719], ["F", "4e", 0.4815, 0.7128, 1]], "relaxed_in": "r²SCAN+rVV10", "starting_structure": "a measured one from the Crystallography Open Database"}, "ground_state": {"method": "r²SCAN+rVV10", "program": "dft", "energy_above_hull_meV_per_atom": 382, "band_gap_eV": 1.76, "magnetic_order": "none"}, "notes_on_the_results": {"notes": ["Spin–orbit coupling doesn't change the gap in r²SCAN on this structure, and so is taken not to change HSE06's.", "The remaining notes are on the crystal's structure and ground state.", "Its volume ends 5% smaller than in the measured structure from which it began. The calculation leaves out thermal and zero-point expansion."]}, "run_times": {"this_property": ["HSE06 single point with band energies (48 atoms, 20 k-points, bands at 7 k-points): 54 s on 16 vCPUs (Intel Xeon).", "r²SCAN single point, 2 runs (48 atoms): 9 s (72 k-points) and 16 s (20 k-points) on 16 vCPUs.", "r²SCAN single point with band energies, 3 runs (48 atoms, 20 k-points): from 27 s (bands at 58 k-points) to 44 s (bands at 54 k-points) on 16 vCPUs (Intel Xeon), summing to 99 s.", "r²SCAN+SOC single point with band energies (48 atoms, 20 k-points, with a search for the band edges over many further k-points): 41 s on 16 vCPUs (Intel Xeon).", "Together these used 58 vCPU-minutes.", "Of these, the runs added for a study of the band edges with spin–orbit coupling (methods run: r²SCAN, r²SCAN+SOC) used 44 vCPU-minutes.", "A calculation may also rest on runs that weren't added for it."]}}